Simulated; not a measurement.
{"material": "amorphous Si₆₈H₃₂ at 1.885 g/cm³", "nominal_atomic_percent": {"H": 32.0, "Si": 68.0}, "how_its_cells_were_made": "Learned potentials (NEPs) cooled 6 melts of about 131 atoms (starting temperature 2100 to 2400 K) at 4.8 to 330 K/ps, at the stated density. Of several coolings of each, the amorphous one of lowest energy was annealed by the learned potential PET-MAD. The amorphous ones were 6 from NEP89. VASP, in r²SCAN+rVV10 without spin, then relaxed each glass's atoms at 0 K. Springs hindered gas molecules from forming while it was hot. The density is an input. So fast a quench leaves far more dangling bonds than a real film has, and the composition may really crystallise or unmix.", "caution": "Some of these results are doubtful; see the notes after them.", "cell": "Number 1 of 6. One cell's values scatter about the glass's.", "atoms_in_the_cell": {"H": 42, "Si": 89}, "structure": {"method": "A learned potential's quench, last relaxed in r²SCAN+rVV10 by our DFT code.", "cubic_cell_side_angstrom": 13.083, "positions_angstrom": {"H": [[6.65, 9.84, 3.34], [6.52, 10.57, 12.97], [10.21, 3.51, 11.72], [1.85, 12.39, 6.45], [0.26, 12.92, 2.08], [10.65, 11.71, 12.3], [10.06, 1.21, 10.8], [1.91, 8.1, 5.17], [12.12, 4.93, 11.35], [12.16, 11.41, 9.6], [2.94, 10.47, 8.84], [11.9, 2.6, 10.01], [11.18, 4.31, 4.73], [12.83, 11.42, 5.77], [4.4, 9.48, 10.97], [3.17, 11.68, 0.42], [9.3, 10.74, 0.76], [6.47, 11.94, 10.38], [4.09, 11.15, 5.99], [2.8, 5.84, 8.86], [4.45, 9.58, 7.46], [7.24, 11.77, 1.92], [1.12, 10.61, 10.89], [4.62, 12.27, 11.89], [2.4, 12.07, 3.16], [9.06, 9.82, 10.47], [10.55, 10.07, 7.49], [5.92, 8.64, 1.34], [12.17, 5.23, 9.39], [12.76, 7.8, 6.96], [3.05, 9.83, 3.92], [5.98, 0.3, 0.7], [8.28, 1.62, 0.14], [8.39, 12.65, 9.63], [6.13, 10.12, 9.12], [11.65, 10.3, 4.89], [6.21, 7.39, 10.47], [12.31, 7.43, 10.23], [4.69, 7.46, 6.41], [1.28, 7.28, 8.95], [0.65, 3.97, 8.05], [5.05, 10.85, 1.55]], "Si": [[3.87, 0.99, 5.18], [6.35, 5.3, 2.06], [10.6, 8.21, 12.75], [2.52, 2.15, 9.89], [7.47, 9.72, 6.44], [12.52, 1.19, 12.82], [0.78, 6.74, 0.91], [10.45, 12.11, 2.55], [9.08, 9.3, 1.08], [0.26, 9.84, 2.19], [3.44, 11.87, 8.96], [11.28, 12.39, 0.38], [1.85, 13.04, 10.37], [1.05, 3.34, 4.53], [0.74, 3.98, 2.23], [2.98, 1.38, 1.23], [8.35, 1.73, 1.63], [11.54, 1.36, 10.77], [6.44, 2.89, 2.4], [2.43, 0.47, 3.35], [8.17, 6.08, 5.81], [6.72, 2.1, 8.43], [3.78, 10.42, 0.93], [7.62, 0.24, 4.78], [1.32, 9.29, 11.55], [11.33, 10.1, 3.44], [10.29, 1.33, 7.54], [5.24, 1.59, 0.82], [8.2, 12.66, 2.63], [4.12, 5.59, 1.32], [6.52, 6.61, 4.15], [6.46, 3.12, 6.33], [5.08, 12.43, 10.48], [1.59, 0.19, 12.74], [9.83, 3.62, 7.94], [4.22, 5.38, 8.8], [7.87, 4.01, 9.18], [7.08, 4.28, 11.41], [6.87, 9.2, 0.34], [3.77, 6.6, 12.29], [12.61, 5.99, 2.72], [0.33, 11.84, 1.02], [12.14, 3.07, 0.95], [4.9, 1.62, 9.86], [12.03, 6.59, 6.46], [4.52, 4.39, 6.68], [2.78, 2.88, 6.07], [7.36, 8.84, 4.2], [4.7, 4.82, 11.03], [7.25, 7.67, 11.81], [12.63, 0.88, 7.71], [9.97, 6.05, 0.32], [7.0, 12.07, 6.68], [12.73, 12.79, 9.67], [9.57, 7.25, 8.84], [5.76, 7.11, 8.87], [5.63, 2.6, 11.83], [1.53, 5.87, 11.9], [2.66, 3.69, 0.92], [3.62, 8.98, 12.14], [9.61, 8.45, 3.33], [7.65, 6.1, 8.13], [12.89, 8.72, 0.19], [10.07, 7.49, 5.52], [9.57, 8.96, 7.23], [0.72, 7.42, 10.32], [11.18, 0.94, 3.69], [2.63, 7.06, 2.35], [5.95, 1.84, 4.47], [4.52, 12.36, 6.76], [8.7, 3.78, 5.82], [2.3, 6.76, 4.62], [10.28, 6.28, 2.6], [0.32, 5.54, 4.91], [11.16, 5.52, 8.33], [5.79, 9.22, 7.98], [11.21, 4.4, 12.4], [8.25, 0.26, 8.32], [1.26, 2.61, 7.91], [2.54, 9.37, 2.59], [0.35, 1.12, 4.28], [4.5, 6.37, 5.41], [10.37, 2.64, 2.34], [9.3, 8.38, 10.84], [2.56, 3.78, 11.63], [9.95, 4.34, 3.85], [0.45, 12.7, 6.04], [9.58, 1.43, 5.35], [7.66, 5.76, 0.05]]}}, "density": {"method": "It's an input.", "g_per_cm3": 1.89}, "pressure": {"method": "The static pressure at that density, in r²SCAN+rVV10 by our DFT code.", "known_error": "It was within 1.5 GPa of VASP's in 19 films. It depends on the quench, and isn't a prediction of a deposited film's stress.", "gpa": 0.8}, "thermal_conductivity": {"method": "Calculated by the harmonic theory of Allen and Feldman, in r²SCAN+rVV10 without spin, by our plane-wave PAW DFT code. That relaxed the cell's atoms again at its volume, to 0.003 eV/Å, and found its force constants by perturbation theory, at 500 eV and the k-point (¼, ¼, ¼). They were interpolated to 4×4×4 wavevectors. The long-ranged forces of the Born charges are left out in this cell, where the filled and empty levels at that k-point, which may be a defect's, lie within 0.5 eV, and the levels there are smeared by 0.05 eV. A mode's diffusivity sums its couplings to the others by the heat flux, and we gave that sum's delta function a Gaussian's standard deviation of 1.1 meV, which is four spacings of the lower half of the modes. The modes have Bose–Einstein statistics, and the structure is frozen at every temperature. Anharmonicity, the long free paths of sound waves, any electrons' heat and a film's interfaces are left out.", "known_error": "It failed its check, and can read far too low. For 17 films of silicon nitride, silicon and carbon at room temperature, it gave a median 0.7 of the measured value, and 0.4 to 1.0 for eight in ten. It told them apart no better than one constant does. Hydrogenated silicon came out at a third of the measured value, and a bulk diamond-like carbon at under a tenth. Three carbon films read 0.8 to 1.5 at room temperature, and 0.4 to 0.9 at 100 K.", "at_300_k_w_per_m_k": 0.447, "along_x_y_and_z_at_300_k_w_per_m_k": [0.5, 0.332, 0.509], "by_temperature_w_per_m_k": {"100 K": 0.281, "150 K": 0.356, "200 K": 0.401, "250 K": 0.429, "300 K": 0.447, "400 K": 0.468, "500 K": 0.479, "600 K": 0.485}}, "notes_on_the_results": {"caution": ["Some or all of this glass's cells have partly unmixed, into domains about as wide as a cell. So the values can depend on the cell's size, and needn't be a uniform glass's."]}, "run_times": ["r²SCAN+rVV10 relaxation, perturbation theory and Allen–Feldman sums in our DFT code (131 atoms): 2,034 s on 16 vCPUs (AMD EPYC)."]}